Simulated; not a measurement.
{"material": "Pm-3m BaZrO₃(100) on Fm-3m Au(100)", "what": "A dielectric film's permittivity, and the inverse capacitance of its ideal interface, calculated in r²SCAN+rVV10", "check_against_measurements": "The interface capacitance from this method failed its check against measurements, so it is only an ideal, abrupt interface's and shouldn't be taken for a real device's. On six measured capacitors it did worse than guessing, being about 60 m²/F too low for two of amorphous Al₂O₃, for which sapphire stood in, and from 7 too low to 9 too high for the others. The permittivities were far better than guessing, but also missed the bars that were set beforehand: the static one through a few crystals with soft modes, and the electronic one narrowly.", "cell": {"method": "Both lattices are from r²SCAN+rVV10 in VASP, and the electrode is strained to fit the film. This is the pair's smallest fit, whose faces needn't be those that would grow. The learned potential PET-MAD, with D3's dispersion, relaxed 32 placings and chose the endings and how the two lie. r²SCAN+rVV10 in our DFT code then relaxed the stack to 0.01 eV/Å, within any symmetry that it nearly had, and with the electrode's last 3 Å held where that potential left it. The DFT runs have no spin. It wasn't searched for unstable modes, and nothing tests whether the two would react.", "film": {"bulk_lattice_lengths_A": [4.195, 4.195, 4.195], "atoms": 30, "thickness_between_outer_atoms_A": 23.0, "plane_at_the_interface_before_relaxing": "1 Zr and 2 O"}, "electrode": {"bulk_lattice_lengths_A": [4.112, 4.112, 4.112], "atoms": 10, "thickness_between_outer_atoms_A": 7.9, "plane_at_the_interface_before_relaxing": "2 Au", "strain_in_the_plane": "+2.0% and +2.0%"}, "shortest_distance_across": "2.50 Å, from the electrode's Au to the film's O"}, "definitions": "The permittivity is along the film's normal. For a film of thickness t, 1/C per area is t/(ε ε₀) plus this one interface's inverse capacitance, and a capacitor's other interface adds its own. t counts from where the film would begin if all its atoms had the density of its middle, and each Å by which that plane is moved into the film adds 11.29/ε m²/F. A negative value only means that the film acts thinner than t. The added oxide thickness is the same quantity in Å of SiO₂. The electrode's imperfect screening is included. A small part of that, the Fermi level's rise within its bands, was worked out from its levels outside the program. Here t counts from 1.07 Å above the electrode's highest atom. Our DFT code's own output counts t from the input's dielectric_boundary, midway between the two sides, and lacks that small part, so it prints another value.", "with_relaxed_ions": {"method": "r²SCAN+rVV10, on 6×6 k-points with 0.15 eV of Gaussian smearing. A charged sheet over the film draws in 3×10¹² electrons per cm², and the values come from a straight line through the potential's change in the film. The ions relax in its field, at 0 K, with the film free along its normal and in shear but clamped in its plane. Constant forces cancel those that the first relaxation left.", "program": "Our DFT code (PAW, 500 eV)", "known_error": "The permittivity was a median of 4% from measurements at room temperature, on 39 crystals, but four of the five measured above 30 came out 18 to 110% too high. The inverse capacitance failed its check, and in trials on about 40 stacks a thicker film, a tighter relaxation or an electrode's finer k-mesh moved it by up to 0.8 m²/F, but for one that then fell into another structure. Along one direction, this crystal's permittivity was 37% too high in a stack and 42% in the bulk.", "warnings": ["Some of these results are doubtful; see the notes after them."], "errors_from_the_lines_bend_and_any_leak_alone": {"permittivity": 1.0, "inverse_capacitance_m2_per_F": 0.06}, "static_permittivity": 49.3, "inverse_interface_capacitance_m2_per_F": 0.9, "added_oxide_thickness_A": 0.3, "notes_on_the_results": {"warnings": ["The gate stack's results may be inaccurate because the permittivity varies by 1.9% near the middle of the film. Use a thicker film of one material.", "So high a permittivity rests on a soft mode, and is very sensitive to the lattice and the temperature."]}}, "with_frozen_ions": {"method": "r²SCAN+rVV10, on 6×6 k-points with 0.15 eV of Gaussian smearing. A charged sheet over the film draws in 3×10¹² electrons per cm², and the values come from a straight line through the potential's change in the film. The ions are frozen.", "program": "Our DFT code (PAW, 500 eV)", "known_error": "The permittivity was 5% too high on average, against 36 measured crystals. This inverse capacitance wasn't compared with measurements. A k-mesh twice as fine moved it by up to 0.3 m²/F on ten electrodes. VASP repeated it within 0.5 on five of the six stacks that had a value in both codes.", "errors_from_the_lines_bend_and_any_leak_alone": {"permittivity": 0.01, "inverse_capacitance_m2_per_F": 0.07}, "electronic_permittivity": 4.51, "inverse_interface_capacitance_m2_per_F": -0.7, "added_oxide_thickness_A": -0.2}, "bulk_crystal": {"method": "The dielectric response of the film's bulk crystal in r²SCAN+rVV10, along the film's normal, at 0 K and in a fixed cell", "program": "our DFT code", "known_error": "Against measurements, the electronic value was 5% too high on average (41 crystals). The static one was a median of 5% off (43), but up to 60% too high where a mode is soft, and over three times too high in rutile.", "pressure_at_this_lattice_GPa": -0.2, "static_permittivity": 50.1, "electronic_permittivity": 4.51}, "structure": {"about": "As relaxed above. The first 30 atoms are the film's.", "cell_in_the_plane_A": [[4.195, 0.0], [0.0, 4.195]], "symbols": "Ba O Zr O O Ba O Zr O O Ba O Zr O O Ba O Zr O O Ba O Zr O O Ba O Zr O O Au Au Au Au Au Au Au Au Au Au", "positions_A": "0.00 0.00 39.10; 2.10 2.10 39.25; 2.10 2.10 37.21; 4.19 2.10 37.17; 2.10 4.20 37.17; 0.00 4.20 35.03; 2.10 2.10 35.06; 2.10 2.10 32.97; 0.00 2.10 32.97; 2.10 0.00 32.97; 0.00 0.00 30.86; 2.10 2.10 30.87; 2.10 2.10 28.77; 0.00 2.10 28.77; 2.10 0.00 28.77; 0.00 0.00 26.67; 2.10 2.10 26.67; 2.10 2.10 24.58; 0.00 2.10 24.58; 2.10 0.00 24.58; 0.00 0.00 22.48; 2.10 2.10 22.48; 2.10 2.10 20.40; 0.00 2.10 20.40; 2.10 0.00 20.40; 4.19 0.00 18.26; 2.10 2.10 18.28; 2.10 2.10 16.26; 4.19 2.10 16.36; 2.10 0.00 16.36; 2.10 0.00 6.00; 2.10 2.10 7.96; 2.10 0.00 9.93; 2.10 2.10 11.92; 2.10 0.00 13.86; 4.19 2.10 6.00; 4.19 0.00 7.96; 4.19 2.10 9.93; 4.19 0.00 11.90; 4.19 2.10 13.86"}, "run_times": ["structure search with the learned potential PET-MAD and D3 (40 atoms): 93 s on 16 vCPUs (AMD EPYC).", "r²SCAN+rVV10 relaxation of the stack in our DFT code (40 atoms): 39 s on 16 vCPUs (AMD EPYC).", "r²SCAN+rVV10 gating of the stack with frozen ions in our DFT code (40 atoms): 84 s on 16 vCPUs (AMD EPYC).", "r²SCAN+rVV10 gating of the stack with relaxed ions in our DFT code (40 atoms): 213 s on 16 vCPUs (AMD EPYC).", "r²SCAN+rVV10 dielectric response of the bulk crystal in our DFT code (5 atoms): 16 s on 16 vCPUs (AMD EPYC)."]}